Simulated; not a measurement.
{"formula": "LaCuF6", "space_group": "R-3m", "property": "band gap and magnetic moments under pressure", "method": {"name": "r²SCAN, from cells of slightly less and more volume with the shape and atoms relaxed, at 0 K", "program": "dft", "known_error": "In our tests of r²SCAN on nine mostly stiff crystals without moments, the gap's dE/d ln V was on average 1.0 eV from the measured one and its dE/dP 7 meV per GPa, though a soft crystal's error per GPa can be many times that, and those tests say nothing of a magnet's slopes."}, "notes": ["The remaining notes are on the crystal's structure and ground state.", "r²SCAN can choose the wrong magnetic order, or give one to a crystal that really has none."], "caution": "Some of these results are doubtful; see the notes after them.", "values": {"gap_slope_with_pressure_meV_per_GPa": 6.9, "gap_slope_with_log_volume_eV": -0.78, "least_direct_gap_slope_with_log_volume_eV": -0.78, "log_moment_slope_with_log_volume": 0.06, "hydrostatic_bulk_modulus_GPa": 114}, "structure": {"cell": {"a": 7.012, "c": 6.741}, "sites": [["La", "3a", 0, 0, 0], ["Cu", "3b", 0, 0, 0.5], ["F", "18h", 0.1198, 0.8802, 0.6751]], "relaxed_in": "r²SCAN", "starting_structure": "a calculated one from the Alexandria database"}, "ground_state": {"method": "r²SCAN", "program": "dft", "energy_above_hull_meV_per_atom": 33, "band_gap_eV": 2.17, "magnetic_order": "antiferromagnetic"}, "notes_on_the_results": {"notes": ["With 2% less and more volume (steps of 0.02 in ln V), and the shape and atoms relaxed, in the same magnetic order, the pressure changes by +2.42 and −2.15 GPa, which is a bulk modulus of 114 GPa. Each 1% of volume changes a by 0.39% and c by 0.22%.", "The r²SCAN gap changes by +16 meV when squeezed and by −15 meV when stretched, so dE/d ln V is −0.78 eV and dE/dP is 6.9 meV per GPa.", "The least direct gap changes by +16 meV when squeezed and by −15 meV when stretched, so its dE/d ln V is −0.78 eV and its dE/dP is 6.8 meV per GPa.", "The integral of the spin density's size, which is 0.26 μB per atom, changes by −0.13% when squeezed and by +0.13% when stretched, so d ln m/d ln V is 0.06.", "A small strain leads to a lower energy, so the structure may be unstable, and these results are for it with its symmetry kept.", "A slope of under 1 eV in the volume is within the method's error, so even its sign is unsure.", "The remaining notes are on the crystal's structure and ground state.", "The crystal's relaxation began in space group C2/m with 8 atoms in the primitive cell, and ended within 0.03 Å of the higher symmetry of space group R-3m.", "Without a U, the gap in r²SCAN of a compound with moments on an open d shell can be several times too narrow."]}, "run_times": {"this_property": ["r²SCAN relaxation in a fixed cell, 7 runs (32 atoms, 108 k-points, spin-polarised): from 39 s to 1.7 min (both of those: 3 steps) on 16 vCPUs, summing to 7.5 min.", "r²SCAN single point with band energies, 3 runs (32 atoms, 108 k-points, spin-polarised): from 61 s (bands at 35 k-points) to 2.4 min (bands at 57 k-points) on 16 vCPUs (Intel Xeon), summing to 4.6 min.", "Together these used 3.2 vCPU-hours."]}}